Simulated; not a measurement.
{"formula": "K3CdB5O10", "space_group": "P2_1/c", "property": "spin–orbit splittings at the band edges", "method": {"name": "r²SCAN with spin–orbit coupling", "program": "dft", "known_error": "In our tests on 11 semiconductors with no atom heavier than tellurium, r²SCAN's split-off energies were typically 5% under the measured ones (in Carrier and Wei, arXiv:cond-mat/0403409), while its gaps are usually too narrow, and its spin splittings have had only one test against measurement (Sakano et al., arXiv:1205.3005)."}, "notes": ["The bands, and so the gap, were made self-consistent with spin–orbit coupling, with no atom moved.", "The crystal has an inversion, which with time reversal keeps every level twofold, so no band's spins are split.", "Coordinates of k are in the reciprocal axes of the conventional cell.", "The remaining notes are on the crystal's structure and ground state.", "The gap in r²SCAN is typically 20 to 30% too narrow, by our tests."], "values": {"r²SCAN_gap_without_the_coupling_eV": 4.5, "r²SCAN_gap_with_the_coupling_eV": 4.5, "valence_top_at": "near k = (0.33, 0.04, −0.38)", "conduction_bottom_at": "Γ", "valence_spin_splitting_meV": 0, "valence_spin_splitting_coefficient_α_eV_Å": 0, "conduction_spin_splitting_meV": 0, "conduction_spin_splitting_coefficient_α_eV_Å": 0}, "structure": {"cell": {"a": 7.563, "b": 18.825, "c": 8.364, "beta": 120.75}, "sites": [["K", "4e", 0.1064, 0.0778, 0.132], ["K", "4e", 0.1334, 0.0636, 0.6959], ["K", "4e", 0.3076, 0.7471, 0.0735], ["Cd", "4e", 0.4113, 0.5891, 0.3638], ["B", "4e", 0.0251, 0.1858, 0.3461], ["B", "4e", 0.2748, 0.2178, -0.0123], ["B", "4e", 0.3558, 0.5718, 0.9839], ["B", "4e", 0.3765, 0.565, 0.7007], ["B", "4e", 0.4003, 0.1544, 0.5513], ["O", "4e", 0.07, 0.2415, 0.8836], ["O", "4e", 0.1619, 0.6667, 0.2866], ["O", "4e", 0.1802, 0.1372, 0.4466], ["O", "4e", 0.2748, 0.5462, 0.0815], ["O", "4e", 0.2811, 0.5457, 0.8017], ["O", "4e", 0.3275, 0.5279, 0.5452], ["O", "4e", 0.3057, 0.1477, 0.0033], ["O", "4e", 0.4298, 0.2319, 0.5656], ["O", "4e", 0.5024, 0.6246, 0.0487], ["O", "4e", 0.5067, 0.6226, 0.7608]], "relaxed_in": "r²SCAN", "starting_structure": "a measured one from the Crystallography Open Database"}, "ground_state": {"method": "r²SCAN", "program": "dft", "energy_above_hull_meV_per_atom": 2, "magnetic_order": "none"}, "notes_on_the_results": {"notes": ["Without the coupling, neither edge is a threefold level that lies clear of the other bands, so no split-off energy is given."]}, "run_times": {"this_property": ["r²SCAN+SOC single point with band energies (76 atoms, 10 k-points, with a search for the band edges over many further k-points): 72 s on 16 vCPUs (AMD EPYC)."]}}